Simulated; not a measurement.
{"formula": "La4GeSb", "space_group": "P2_1/m", "property": "magnetic ground state among collinear orders", "method": {"name": "r²SCAN", "program": "dft", "known_error": "On metals with no moment on V to Ni or in an f shell in our tests, it told rightly whether a magnet has a net moment or is an antiferromagnet in 4 of 7, gave moments to 7 of 18 that have no magnetic order, and made weak magnets' moments several times too large. Its competing phases and elements may have used any of our builds. Put on one zero, their energies agreed within 0.13 meV per atom in nine of ten, but about one magnetic run in fifty ended in another state."}, "notes": ["The moments are spins alone, and a site's is that within a sphere whose radius is about 0.4 of its atom's shortest bond.", "A label such as La2 counts that element's sites, in the structure's order.", "The values with spin–orbit coupling rest on a further run, with no atom moved and the spins started along c. All the others leave it out."], "caution": "Some of these results are doubtful; see the notes after them.", "structure": {"cell": {"a": 7.1, "b": 6.565, "c": 8.989, "beta": 108.5}, "sites": [["La", "2e", 0.0758, 0.25, 0.3903], ["La", "2e", 0.1067, 0.25, 0.907], ["La", "4f", 0.5016, 0.5009, 0.7139], ["Ge", "2e", 0.7935, 0.25, 0.58], ["Sb", "2e", 0.726, 0.25, 0.0523]], "relaxed_in": "r²SCAN", "starting_structure": "a calculated one from the Alexandria database"}, "values": {"magnetic_order": "antiferromagnetic", "kind_of_order_is_decided_in_this_method": false, "net_moment_μB_per_formula_unit": 0.0, "site_moments_μB": {"La2": [0.16, -0.16], "La3": [0.18, -0.18], "Sb": [0.03, -0.03]}, "with_spin_orbit": {"sizes_of_spin_moments_μB": {"La": {"from": 0.02, "to": 0.18}}}, "without_it_on_the_same_k_points": {"sizes_of_spin_moments_μB": {"La": {"from": 0.02, "to": 0.18}}}, "list_of_orders": [{"order": "the ground state's order (spins opposed in all of the La3–La3 pairs at 3.84 Å, none at 5.17 Å, all of the La2–La3 pairs at 6.08 Å and all of the La3–La3 pairs at 6.90 Å)", "energy_meV_per_magnetic_atom": -3.0}, {"order": "spins opposed in all of the La3–La3 pairs at 3.84 Å, all at 5.17 Å and none at 6.90 Å (0.2 μB on only 2/3 of the La)", "energy_meV_per_magnetic_atom": -1.4}, {"order": "spins opposed in all of the La3–La3 pairs at 3.84 Å, none at 5.17 Å and none at 6.90 Å (0.2 μB on only 2/3 of the La)", "energy_meV_per_magnetic_atom": -1.2}, {"order": "parallel spins (0.2 μB on only 2/3 of the La)", "energy_meV_per_magnetic_atom": 0}]}, "ground_state": {"method": "r²SCAN", "program": "dft", "energy_above_hull_meV_per_atom": 72}, "notes_on_the_results": {"notes": ["By their coarse meshes of k-points, the list's energies can be several meV off.", "The magnetic order is undecided, since the lowest states are too close to rank with confidence. One of them has a net moment of 1.0 μB per formula unit, and the values are for another. Spins are parallel out to 3.29 Å, and opposed in all of the La3–La3 pairs at 3.84 Å and in none of the La2–La3 pairs at 4.00 Å. DFT often gives a metal weak moments that the real one lacks, so this one's may not be real.", "This is the lowest state found from 19 collinear starts. The list's distances and energies, per magnetic atom, are from rougher runs with fewer k-points, on the structure relaxed from parallel spins. With the two compared states relaxed and with the full k-points, this state lies 4.0 meV per magnetic atom below parallel spins. The list leaves out further states, from +4.0 up. The atoms that count as magnetic here are 3/4 of the La."]}}